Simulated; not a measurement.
{"material": "amorphous SiO₂/largely crystalline HfO₂ with an oxide layer of 50% Ge and 50% Rb, at 3.6×10¹⁴ cations/cm²", "family": "thinner and thicker dipole layers between amorphous silica and largely crystalline hafnia", "design": {"dopant": "Rb", "codopant": "Ge", "share": 50, "cations": 4}, "added_cations_1e14_per_cm2": {"Ge": 1.81, "Rb": 1.81}, "method": "Learned potentials made this structure. NEP89 quenched the two films, and PET-MAD relaxed them, and then, with every mass set to 25 u, melted the middle of the stack at 5000 K, held it at 3200 K for 4.5 ps, cooled it to 1400 K in 9 ps and then to 100 K, and relaxed it. r²SCAN at 500 eV (PAW, Γ point, dipole correction) then relaxed it for up to 12 steps, towards 0.12 eV/Å. Atoms tagged 0 stayed where the potentials put them, and those tagged 2 moved as one body. The undoped stacks' and crystalline oxides' values were calculated beforehand in the DFT code, with the same PAW files. A threshold shift is the vacuum step of a blank, which is the same stack with a layer of HfO₂, less this stack's. The blank's layer has as many cations as this one. What HSE06 adds to the blank is taken from a blank with eight. No cell was tested for whether bonds still join the silica to the hafnia.", "check_against_measurements": "At this dose the method failed its check. With La, Al and Y, mean shifts from the blank were 0.165 V off, where predicting no shift gives 0.166, though the three came out in the measured order. From the stack with no layer, which wasn't the check's zero, they were 0.05 V off. The measured values were interpolated or scaled from other doses, and the other elements and quantities are unchecked at this one. No measured shift was compared for Ge. No measured shift was compared for Rb.", "limits": "There is no silicon channel, gate metal or fixed charge, and the layer was put at the interface by hand. The potentials have no explicit long-range electrostatics. PET-MAD's energies favour large dipoles more than r²SCAN's do, so it probably exaggerates differences between layers. The slab's free faces can set its gap. The melt's height is fixed by an assumed volume for each oxide, which the added thickness mostly repeats.", "note": "This is one small glass. Its step scatters from glass to glass by 0.6 to 1.2 V, depending on the layer, so only the mean of many is a prediction. A state's shares are as the DFT code divides it among the atoms, and another division would give other shares.", "zero_of_the_shifts": "The blank only adds HfO₂ to HfO₂, which should shift nothing, yet its vacuum step lies 0.21 ± 0.05 V from that of the stack with no layer, for an unknown cause. So the zero of these shifts is unsure by about that much, and those from the blank were mostly more negative than the measured ones.", "threshold_shift_of_all_cells_V": {"mean": -0.811, "standard_error": 0.086, "cells": 125, "mean_from_the_stack_with_no_layer": -0.596}, "r2SCAN": {"vacuum_step_hafnia_less_silica_eV": -0.704, "slab_gap_eV": 4.48, "highest_filled_state_shares": {"O": 0.95, "Si": 0.0, "Hf": 0.05, "Rb": 0.0, "Ge": 0.0}, "lowest_empty_state_shares": {"O": 0.54, "Si": 0.03, "Hf": 0.36, "Rb": 0.01, "Ge": 0.07}, "threshold_shift_V": 0.012, "largest_force_left_eV_per_angstrom": 0.424, "dopants": {"Ge": {"effective_coordination_number": 3.9, "oxygen_bond_angstrom": 1.745, "share_of_its_oxygens_on_Si": 0.38, "share_of_its_oxygens_on_Hf": 0.62}, "Rb": {"effective_coordination_number": 7.71, "oxygen_bond_angstrom": 3.047, "share_of_its_oxygens_on_Si": 0.6, "share_of_its_oxygens_on_Hf": 0.67}}, "Si_O_Si_bridges": 44, "oxygens_on_one_Si": 8, "O_O_bonds": 0}, "structure_from_the_learned_potentials": {"cell_angstrom": [10.5, 10.5, 28.0], "elements": "O Si O O Si O O O O O O O Si Si O O Si Si O O Si O O O O O O Si Si O Si Si O Si Si Si O Si O O O Si Si O O O O O Si Si O O Si Si O O O O O O Si O O O O Si O O O O Si O O O O Hf O O Hf O O O O O O O Hf O O O O O O Hf O O O O Hf O O O Hf Hf O O Hf Hf O O O O O O O O Hf O Hf O Hf Hf O Hf O Hf O Hf O Hf Hf O Hf O O Hf O Hf Hf O O Hf O Hf Rb O O Ge O Rb O O Ge", "tags": "111010100010011100000100100111111011000101011111000100100001010010110010122222112211112221212122112212111122211111121222122221212111212122211211111111111", "positions_angstrom": [[2.497, 5.85, 10.135], [2.292, 6.978, 11.286], [9.073, 2.68, 11.626], [10.174, 3.996, 5.339], [5.785, 1.728, 11.745], [6.128, 1.006, 5.817], [5.491, 1.434, 10.179], [4.032, 7.667, 8.44], [0.287, 7.834, 7.655], [8.171, 8.088, 8.004], [4.65, 1.325, 12.768], [9.475, 1.37, 5.73], [5.433, 10.312, 6.711], [3.569, 4.733, 9.624], [9.8, 8.51, 9.99], [9.532, 0.075, 11.551], [9.619, 8.668, 8.404], [2.504, 10.096, 6.972], [2.319, 4.42, 5.717], [2.261, 8.677, 6.17], [0.765, 8.012, 6.11], [6.854, 7.076, 10.036], [1.303, 0.606, 6.6], [10.314, 9.224, 5.499], [7.382, 9.336, 10.88], [5.412, 8.695, 6.393], [7.575, 3.194, 5.641], [1.164, 2.838, 14.146], [4.731, 6.873, 13.235], [5.072, 5.29, 10.081], [6.151, 8.288, 10.854], [8.492, 1.279, 11.22], [10.366, 4.143, 9.933], [4.936, 7.294, 7.136], [5.0, 4.422, 11.488], [10.072, 3.912, 11.542], [6.409, 2.52, 7.943], [6.594, 1.3, 9.004], [6.242, 6.45, 7.583], [3.608, 3.673, 10.912], [8.523, 5.543, 8.562], [8.948, 9.105, 11.217], [10.264, 0.127, 6.384], [8.072, 1.28, 9.644], [0.718, 3.518, 12.653], [3.243, 7.093, 12.603], [4.993, 5.308, 12.85], [5.782, 7.782, 12.354], [9.132, 2.937, 6.047], [0.816, 5.0, 5.971], [6.099, 10.469, 8.194], [2.422, 8.394, 10.548], [6.217, 2.586, 6.318], [9.75, 4.507, 8.436], [0.828, 6.919, 11.85], [9.269, 3.171, 7.651], [0.504, 5.069, 7.569], [4.152, 6.164, 6.259], [0.719, 6.55, 5.407], [4.868, 9.099, 10.274], [3.755, 4.588, 6.49], [2.748, 2.596, 14.17], [2.544, 9.824, 8.565], [3.454, 4.271, 8.054], [8.953, 8.118, 12.489], [7.463, 6.754, 8.576], [6.12, 3.333, 11.816], [7.191, 1.028, 12.127], [3.888, 0.28, 6.57], [4.923, 3.544, 5.991], [3.49, 8.818, 9.438], [9.679, 10.195, 7.846], [3.406, 0.592, 18.904], [2.523, 2.442, 20.641], [10.297, 2.434, 20.836], [3.927, 7.683, 21.131], [2.555, 0.685, 22.592], [7.807, 0.685, 22.593], [4.952, 4.363, 17.348], [1.109, 7.5, 18.501], [10.291, 5.93, 20.84], [7.801, 4.184, 22.607], [8.584, 2.553, 16.58], [3.805, 4.249, 19.048], [0.778, 1.791, 17.837], [8.331, 4.231, 14.47], [9.174, 4.18, 21.132], [2.551, 4.182, 22.602], [0.116, 0.679, 22.651], [6.577, 3.92, 18.37], [2.514, 5.928, 20.644], [3.527, 5.845, 16.91], [7.764, 5.928, 20.646], [4.702, 7.554, 16.876], [7.774, 2.444, 20.646], [10.298, 9.428, 20.832], [4.527, 0.392, 15.457], [8.98, 4.157, 19.086], [1.265, 2.433, 22.224], [7.804, 7.681, 22.597], [8.466, 7.744, 18.934], [5.362, 7.688, 22.661], [9.784, 5.071, 15.479], [7.819, 9.598, 18.329], [5.767, 3.746, 15.561], [3.944, 2.489, 17.062], [3.927, 4.184, 21.131], [6.516, 2.436, 22.228], [5.044, 9.433, 20.84], [9.067, 5.855, 17.04], [9.003, 0.698, 19.006], [3.473, 9.164, 16.957], [9.239, 5.24, 12.011], [1.328, 4.304, 18.31], [6.091, 6.216, 17.498], [0.112, 7.682, 22.656], [2.371, 2.632, 18.497], [5.367, 0.684, 22.654], [9.179, 7.679, 21.128], [5.36, 4.184, 22.66], [4.774, 0.33, 17.407], [3.933, 0.686, 21.128], [2.552, 7.681, 22.599], [6.511, 5.933, 22.232], [5.048, 2.437, 20.838], [7.964, 2.452, 18.562], [5.04, 5.936, 20.845], [2.122, 9.172, 18.45], [2.522, 9.432, 20.643], [2.297, 5.952, 18.585], [7.837, 5.821, 18.517], [6.506, 0.976, 18.226], [1.264, 9.429, 22.224], [6.022, 9.075, 17.432], [7.774, 9.432, 20.644], [10.268, 0.796, 16.502], [0.11, 4.18, 22.658], [9.184, 0.68, 21.126], [6.514, 9.433, 22.226], [8.697, 10.026, 16.633], [0.852, 3.947, 15.288], [1.26, 5.928, 22.228], [3.741, 7.629, 18.944], [4.614, 2.11, 14.628], [2.271, 9.56, 14.287], [0.378, 1.468, 14.652], [6.718, 1.635, 14.593], [9.89, 6.67, 12.725], [4.83, 7.331, 14.779], [7.112, 9.489, 14.382], [10.165, 6.666, 14.408], [0.972, 9.838, 16.966], [7.425, 3.008, 15.275]]}, "structure_after_r2SCAN": {"cell_angstrom": [10.5, 10.5, 28.0], "elements": "O Si O O Si O O O O O O O Si Si O O Si Si O O Si O O O O O O Si Si O Si Si O Si Si Si O Si O O O Si Si O O O O O Si Si O O Si Si O O O O O O Si O O O O Si O O O O Si O O O O Hf O O Hf O O O O O O O Hf O O O O O O Hf O O O O Hf O O O Hf Hf O O Hf Hf O O O O O O O O Hf O Hf O Hf Hf O Hf O Hf O Hf O Hf Hf O Hf O O Hf O Hf Hf O O Hf O Hf Rb O O Ge O Rb O O Ge", "tags": "111010100010011100000100100111111011000101011111000100100001010010110010122222112211112221212122112212111122211111121222122221212111212122211211111111111", "positions_angstrom": [[2.414, 5.863, 10.012], [2.121, 6.938, 11.194], [8.812, 2.717, 11.515], [10.174, 3.996, 5.339], [5.674, 1.696, 11.73], [6.128, 1.006, 5.817], [5.464, 1.504, 10.138], [4.032, 7.667, 8.44], [0.287, 7.834, 7.655], [8.171, 8.088, 8.004], [4.472, 1.209, 12.64], [9.475, 1.37, 5.73], [5.433, 10.312, 6.711], [3.495, 4.733, 9.615], [9.742, 8.529, 10.01], [9.458, 0.056, 11.628], [9.619, 8.668, 8.404], [2.504, 10.096, 6.972], [2.319, 4.42, 5.717], [2.261, 8.677, 6.17], [0.765, 8.012, 6.11], [6.807, 7.048, 10.018], [1.303, 0.606, 6.6], [10.314, 9.224, 5.499], [7.351, 9.187, 11.097], [5.412, 8.695, 6.393], [7.575, 3.194, 5.641], [0.783, 2.706, 14.006], [4.483, 6.864, 13.211], [4.974, 5.284, 10.16], [6.092, 8.196, 10.902], [8.406, 1.224, 11.23], [10.281, 4.16, 9.941], [4.936, 7.294, 7.136], [4.805, 4.4, 11.543], [9.848, 3.931, 11.507], [6.409, 2.52, 7.943], [6.594, 1.3, 9.004], [6.242, 6.45, 7.583], [3.447, 3.667, 10.892], [8.523, 5.543, 8.562], [8.949, 9.04, 11.325], [10.264, 0.127, 6.384], [8.054, 1.134, 9.637], [0.494, 3.457, 12.548], [3.059, 7.133, 12.502], [4.68, 5.259, 12.922], [5.664, 7.616, 12.359], [9.132, 2.937, 6.047], [0.816, 5.0, 5.971], [6.099, 10.469, 8.194], [2.267, 8.363, 10.466], [6.217, 2.586, 6.318], [9.75, 4.507, 8.436], [0.686, 6.651, 11.762], [9.269, 3.171, 7.651], [0.504, 5.069, 7.569], [4.152, 6.164, 6.259], [0.719, 6.55, 5.407], [4.804, 9.039, 10.342], [3.755, 4.588, 6.49], [2.348, 2.311, 13.981], [2.544, 9.824, 8.565], [3.454, 4.271, 8.054], [9.132, 8.108, 12.627], [7.463, 6.754, 8.576], [5.897, 3.308, 11.933], [7.069, 0.973, 12.083], [3.888, 0.28, 6.57], [4.923, 3.544, 5.991], [3.44, 8.784, 9.452], [9.679, 10.195, 7.846], [2.628, 0.839, 18.742], [1.711, 2.67, 20.48], [9.485, 2.662, 20.675], [3.115, 7.911, 20.97], [1.743, 0.913, 22.431], [6.995, 0.914, 22.432], [4.274, 4.545, 17.178], [0.411, 7.721, 18.276], [9.479, 6.158, 20.679], [6.989, 4.413, 22.446], [8.039, 2.724, 16.519], [2.96, 4.481, 18.852], [0.037, 2.008, 17.705], [8.167, 4.485, 14.601], [8.362, 4.409, 20.971], [1.739, 4.41, 22.441], [-0.696, 0.907, 22.49], [5.828, 4.118, 18.274], [1.702, 6.156, 20.483], [2.878, 6.081, 16.742], [6.952, 6.156, 20.485], [4.069, 7.77, 16.739], [6.962, 2.672, 20.485], [9.486, 9.657, 20.671], [4.268, 0.563, 15.364], [8.262, 4.378, 18.916], [0.453, 2.661, 22.063], [6.992, 7.909, 22.436], [7.781, 7.964, 18.812], [4.55, 7.916, 22.5], [9.669, 5.044, 15.855], [7.14, 9.806, 18.204], [5.286, 3.867, 15.489], [3.275, 2.668, 16.947], [3.115, 4.413, 20.97], [5.704, 2.664, 22.067], [4.232, 9.661, 20.678], [8.349, 6.12, 16.85], [8.268, 0.921, 18.885], [2.83, 9.406, 16.781], [9.031, 5.242, 12.043], [0.554, 4.637, 17.708], [5.396, 6.4, 17.364], [-0.7, 7.91, 22.495], [1.641, 2.857, 18.26], [4.555, 0.913, 22.493], [8.367, 7.907, 20.967], [4.548, 4.413, 22.499], [4.105, 0.546, 17.314], [3.121, 0.914, 20.966], [1.74, 7.909, 22.438], [5.699, 6.162, 22.07], [4.236, 2.665, 20.678], [7.236, 2.662, 18.426], [4.228, 6.164, 20.684], [1.439, 9.397, 18.271], [1.71, 9.66, 20.482], [1.6, 6.194, 18.384], [7.156, 6.053, 18.332], [5.806, 1.181, 18.117], [0.452, 9.657, 22.063], [5.343, 9.265, 17.387], [6.962, 9.66, 20.483], [9.613, 0.972, 16.303], [-0.702, 4.408, 22.497], [8.372, 0.909, 20.965], [5.702, 9.661, 22.065], [8.05, 10.22, 16.514], [0.528, 3.724, 15.203], [0.448, 6.157, 22.067], [2.997, 7.848, 18.774], [4.294, 2.183, 14.395], [1.802, 9.775, 14.036], [-0.165, 1.408, 14.422], [6.415, 1.947, 14.33], [9.857, 6.53, 12.863], [4.466, 7.438, 14.713], [6.655, 9.627, 14.269], [10.261, 6.413, 14.522], [0.334, 10.062, 16.786], [7.027, 3.317, 15.13]]}, "run_times": ["melt and quench of 2 cells with the learned potential PET-MAD, 64 runs (153 atoms): 1,929 to 5,661 s each on 4 vCPUs (AMD EPYC, Intel Xeon).", "r²SCAN relaxation, 128 runs (153 atoms): 96 to 841 s each on 16 vCPUs (AMD EPYC, Intel Xeon).", "HSE06 single point, 4 runs (153 atoms): 446 to 728 s each on 16 vCPUs (AMD EPYC, Intel Xeon)."]}